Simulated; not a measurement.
{"formula": "Ti2Cu3", "space_group": "P4/nmm", "property": "lattice thermal conductivity", "of": {"temperature_K": 300}, "method": {"name": "harmonic phonons by finite displacements in r²SCAN", "program": "Our DFT code for the forces and phonopy 4.13 for the interpolation, with our own scripts for the force constants and sums", "known_error": "In our tests of r²SCAN, 11 of 136 crystals with a measured structure had an imaginary mode, and in 7 crystals whose lowest mode was at 20i to 73i cm⁻¹, VASP's lay within 9 cm⁻¹ of it."}, "notes": ["The electrons are smeared by 0.15 eV, which weakens any anomaly that comes from the Fermi surface.", "The k-points can move a metal's low modes far: in our tests a denser mesh raised one by half in one metal, and made a large imaginary one real in another.", "The spectrum is that of this magnetic state, and weak moments that the real metal lacks could hide an instability.", "The remaining notes are on the crystal's structure and ground state.", "r²SCAN can give a metal moments that are too large, or that the real one lacks, and can choose the wrong order."], "caution": "Some of these results are doubtful; see the notes after them.", "values": {"conductivity_W_per_m_K": null}, "structure": {"origin_choice": 2, "cell": {"a": 3.119, "c": 13.92}, "sites": [["Ti", "2c", 0.25, 0.25, 0.0609], ["Ti", "2c", 0.25, 0.25, 0.6459], ["Cu", "2c", 0.25, 0.25, 0.2549], ["Cu", "2c", 0.25, 0.25, 0.4556], ["Cu", "2c", 0.25, 0.25, 0.8357]], "relaxed_in": "r²SCAN", "starting_structure": "a measured one from the Crystallography Open Database"}, "ground_state": {"method": "r²SCAN", "program": "our DFT code", "energy_above_hull_meV_per_atom": 2, "magnetic_order": "antiferromagnetic"}, "notes_on_the_results": {"notes": ["No conductivity was calculated, since the Boltzmann equation needs every phonon to be real.", "There are imaginary modes at 2 of the 8 wavevectors that were calculated. The lowest calculated mode is 36i cm⁻¹ at M. It has 87% of its kinetic energy on Cu and 13% on Ti, and moves the atoms mostly perpendicular to c. Cu moves furthest. So in r²SCAN the crystal would distort at 0 K, but that functional can invent such a mode in a magnetic metal. In our test it gave a stable ferromagnet (hcp Co) a mode of about 250i cm⁻¹ in two codes, where PBEsol has a real one at 266 cm⁻¹.", "The remaining notes are on the crystal's structure and ground state.", "Learned potentials relaxed some other structures of this formula and put them higher, and DFT didn't calculate them, so one may still be lower."]}, "run_times": {"this_property": ["Our DFT code, r²SCAN single point, 35 runs (spin-polarised): from 21 s (20 atoms, 256 k-points) to 12 min (40 atoms, 128 k-points) on 16 vCPUs, summing to 3.3 h.", "Our DFT code, r²SCAN single point, 16 runs (spin-polarised): from 11 min (80 atoms, 64 k-points) to 34 min (40 atoms, 256 k-points) on 32 vCPUs, summing to 5.5 h.", "phonopy, phonon spectrum and thermal properties from given force constants (10 atoms): 2 s on 4 vCPUs (AMD EPYC).", "phonopy, phonon density of states from given force constants (10 atoms): 1 s on 4 vCPUs (AMD EPYC).", "Together these used 228 vCPU-hours."]}}